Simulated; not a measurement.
{"formula": "LiNd2FeO6", "space_group": "R-3", "property": "relaxed structure and formation energy", "method": {"name": "r²SCAN+U (U = 2.5 eV on Fe)", "program": "our DFT code", "known_error": "On oxides and halides with a U in our tests, it missed measured formation enthalpies by 0.03 eV per atom and volumes by 1% on average. Its competing phases and elements may have used any of our builds. Put on one zero, their energies agreed within 0.13 meV per atom in nine of ten, but about one magnetic run in fifty ended in another state."}, "notes": ["A learned potential took the relaxation's first steps, and DFT finished it. No distortion of lower symmetry was looked for, except any that an order of spins or orbitals brings, so the crystal may be unstable against one.", "The hull is built from a list of measured and predicted phases of these elements, in the same method. Most of those were relaxed by a learned potential and then loosely by DFT, which in a few left the potential's cell as it was.", "The energies of the metals with a U, and of O₂, F₂ and Cl₂, each have a shift that is fitted to measured formation enthalpies.", "Through its 6 O, Li shares faces with 2 Nd, edges with 6 Nd, and corners with 6 Fe. Through its 9 O, Nd shares faces with 1 Li and 1 Fe, edges with 3 Li, 6 Nd and 3 Fe, and corners with 6 Nd. Through its 6 O, Fe shares faces with 2 Nd, edges with 6 Nd, and corners with 6 Li.", "The formation energy is relative to bcc Li, double hcp Nd, Fe's fitted energy and O₂'s fitted energy.", "Our list of phases has no other structure of this formula, so none was compared.", "Nd is calculated as trivalent, with its 4f electrons held in the core, so their moment and levels are left out. Its PAW file is pslibrary's, regenerated with an added f projector that was set by agreement with VASP.", "Holding 4f in the core leaves false steps in formation energy from one lanthanide to the next. In our tests against measurement, and relative to La₂O₃, the sesquioxides in plain r²SCAN are bound too weakly by 0.4 eV for each Pr, 0.25 for Nd and 0.1 for Sm, and too strongly by up to 0.1 for Tb to Er and 0.2 for Tm. Gd's and Lu's, with 4f in the valence, are 0.15 and 0.2 too weak on that scale. The steps are smaller in alloys. The energy above the hull mostly cancels these steps. A frozen 4f shell overstates the lanthanides' contraction. In our r²SCAN tests against measured cells, insulators' volumes were typically 2% too large with Pr or Nd and 1 to 2% too small with Dy to Tm, against 0.5% too large with Y, La or Lu.", "Its gap is called direct or indirect in the zone of the magnetic cell, which is twice as large as the crystal's primitive cell and folds its bands.", "In our tests on oxides, the gap in r²SCAN with a U missed measured ones by 0.5 eV on average, and was about as often too wide as too narrow.", "r²SCAN+U can choose the wrong magnetic order, or give one to a crystal that really has none."], "structure": {"cell": {"a": 5.435, "c": 12.822}, "sites": [["Li", "3a", 0, 0, 0], ["Nd", "6c", 0, 0, 0.2499], ["Fe", "3b", 0, 0, 0.5], ["O", "18f", 0.0184, 0.4476, 0.2482]], "relaxed_in": "r²SCAN+U (U = 2.5 eV on Fe)", "before_relaxation": {"source": "a guess, made by putting other elements into another crystal's structure, and relaxing or resizing it with learned potentials", "space_group": "R-3", "cell": {"a": 5.459, "c": 12.829}, "sites": [["Li", "3a", 0, 0, 0], ["Nd", "6c", 0, 0, 0.2508], ["Fe", "3b", 0, 0, 0.5], ["O", "18f", 0.0189, 0.4405, 0.2485]]}}, "values": {"formation_energy_eV_per_atom": -2.703, "energy_above_hull_meV_per_atom": 0, "band_gap_eV": 1.74, "gap_is_direct": false, "least_direct_gap_eV": 1.86, "density_g_per_cm3": 6.79, "volume_Å3_per_atom": 10.93, "magnetic_order_without_4f_moments": "antiferromagnetic", "kind_of_order_is_decided_in_this_method": true, "net_moment_without_4f_moments_μB_per_formula_unit": 0.0, "dimensions_of_bonding": 3, "is_polar": false, "nearest_neighbours_Å": {"Fe–O": 1.84, "Li–O": 2.01, "Nd–O": 2.38}, "neighbours": {"Li": "6 O at 2.01 Å [LiO₆ octahedron, angles 87 to 93°]", "Nd": "9 O (3 at 2.38, 3 at 2.64 and 3 at 2.71 Å) [3 more O at 3.05 Å]", "Fe": "6 O at 1.84 Å [FeO₆ octahedron]", "O": "1 Fe at 1.84 Å, 1 Li at 2.01 Å and 3 Nd (1 at 2.38, 1 at 2.64 and 1 at 2.71 Å)"}, "shortest_distances_of_other_pairs_Å": {"Li–Nd": 3.2, "Nd–Fe": 3.21, "Nd–Nd": 3.8, "Li–Fe": 3.8}, "lowest_mixture_of_other_formulas": [{"formula": "Nd2O2(O2)", "space_group": "C2/m", "share_of_atoms": 0.4, "formation_energy_eV_per_atom": -3.175, "structure_is_from": "the Materials Project"}, {"formula": "NdFeO3", "space_group": "Pnma", "share_of_atoms": 0.333, "formation_energy_eV_per_atom": -2.806, "structure_is_from": "the Materials Project"}, {"formula": "Li3FeO4", "space_group": "P2/c", "share_of_atoms": 0.267, "formation_energy_eV_per_atom": -1.812, "structure_is_by_analogy": true}], "energy_above_that_mixture_meV_per_atom": -14}, "notes_on_the_results": {"notes": ["The relaxed crystal is itself among the listed phases, one built by analogy with a form of LiLa₂FeO₆.", "Occupations of the d shells' natural orbitals, out of 1 for each spin, with U = 2.5 eV on Fe: Fe, majority 1.00 × 3, 0.68 × 2 and minority 0.45 × 2, 0.21, 0.20 × 2."]}, "run_times": {"relaxation_and_ground_state": ["The learned potential PET-OMat, first guess at the structure, which DFT may not use (10 atoms): 13 s on 4 vCPUs (AMD EPYC).", "Our DFT code, r²SCAN+U single point, 8 runs (spin-polarised): from 7 s (10 atoms, 108 k-points, light settings) to 16 s (10 atoms, 7×7×7 k-mesh) on 4 vCPUs (Intel Xeon), summing to 94 s.", "Our DFT code, r²SCAN+U single point, 7 runs (spin-polarised): from 4 s (10 atoms, 432 k-points) to 24 s (20 atoms, 108 k-points, light settings) on 16 vCPUs, summing to 93 s.", "Our DFT code, r²SCAN+U relaxation (10 atoms, 98 k-points, spin-polarised, 6 steps): 10 s on 16 vCPUs (Intel Xeon).", "Our DFT code, r²SCAN+U single point (10 atoms, 98 k-points, light settings): 10 s on 4 vCPUs (Intel Xeon).", "Our DFT code, r²SCAN+U single point with band energies, 3 runs (20 atoms, 216 k-points, spin-polarised): from 12 s (bands at 15 k-points) to 55 s (bands at 154 k-points) on 16 vCPUs, summing to 96 s.", "Together these used 61 vCPU-minutes."]}}